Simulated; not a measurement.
{"formula": "BaPtGeSi2", "space_group": "I4mm", "property": "orbital make-up of the electronic states", "method": {"name": "r²SCAN, with Löwdin's projections of the states", "program": "our DFT code", "known_error": "In our tests on 61 crystals, our DFT code and VASP agreed within 0.05 eV on a centre and 1 point on a share nine times in ten, but another choice of orbitals often changes a share by 10 to 60% of itself, and typically moves a centre by 0.1 eV, or by 0.3 for an early metal's d and 0.7 for a metal's p."}, "notes": ["Our DFT code projects the states on free atoms' orbitals, made orthogonal by Löwdin's method, and our own script averages over energy, so counts and shares are approximate.", "A shell's centre is the mean energy of the middle 80% of its filled states, over all its element's atoms, and its marks are the means around their 10% and 90% points. Its count includes its share of the bonds, so a formally empty shell has one too.", "Energies are from the Fermi level, and states are counted down to −12 eV, or −17 for Ba 5p, Ge 4s, Ge 4p and Si 3p. A shell may have gaps between its marks, so its centre is a mean and needn't be a level. Weight in a distant band can pull a mark far out, and the centre too.", "Densities of states are of both spins, and are converged to about 5%, except beside narrow peaks and in dips. Those at the Fermi level are averaged over about 0.1 eV, so beside a steep edge they take in its tail.", "The rest of the states lies in shells that aren't named, such as most elements' outer s, or in no orbital, as between the atoms. Most metals' empty p shells aren't projected on, so their neighbours' counts and shares take in part of that weight.", "The empty d shell of Ba is projected on for the shares, and not for the counts.", "The d shell of Ba is wide enough to take in part of the neighbours' states, so its weight at the Fermi level can be too high.", "These states are calculated without spin–orbit coupling, which would split Ba 5p and Pt 5d."], "structure": {"cell": {"a": 4.462, "c": 10.275}, "sites": [["Ba", "2a", 0, 0, 0], ["Pt", "2a", 0, 0, 0.3436], ["Ge", "2a", 0, 0, 0.6052], ["Si", "4b", 0, 0.5, 0.246]], "relaxed_in": "r²SCAN", "starting_structure": "a calculated one from the Open Quantum Materials Database"}, "values": {"filled_shells": {"Ba 5p": {"electrons_per_atom": 5.9, "centre_eV": -13.24, "lower_mark_eV": -13.6, "upper_mark_eV": -10.9}, "Pt 5d": {"electrons_per_atom": 9.0, "centre_eV": -4.14, "lower_mark_eV": -5.9, "upper_mark_eV": -2.2}, "Ge 4s": {"electrons_per_atom": 1.5, "centre_eV": -8.45, "lower_mark_eV": -11.6, "upper_mark_eV": -3.7}, "Ge 4p": {"electrons_per_atom": 3.1, "centre_eV": -3.34, "lower_mark_eV": -8.9, "upper_mark_eV": -0.8}, "Si 3p": {"electrons_per_atom": 2.8, "centre_eV": -3.65, "lower_mark_eV": -9.0, "upper_mark_eV": -0.8}}, "states_at_the_fermi_level_per_eV_per_atom": 0.32, "mean_states_per_eV_per_atom_in_ranges_from_the_fermi_level": {"−1.5 to 0 eV": 0.41, "−0.3 to 0 eV": 0.32, "0 to 0.3 eV": 0.31, "0 to 1.5 eV": 0.23}, "shares_at_the_fermi_level_percent": {"Si 3p": 37, "Ge 4p": 21, "Pt 5d": 13, "Ba 5d": 12, "Ge 4s": 1, "the rest": 16}, "states_at_the_fermi_level_per_eV_per_atom_of_its_element": {"Ba 5d": 0.19, "Pt 5d": 0.21, "Ge 4s": 0.019, "Ge 4p": 0.33, "Si 3p": 0.3}}, "ground_state": {"method": "r²SCAN", "program": "our DFT code", "energy_above_hull_meV_per_atom": 49, "magnetic_order": "none"}, "notes_on_the_results": {"notes": ["Within 1.5 eV of the Fermi level the density of states, per eV and atom and averaged over about 0.1 eV, is highest (0.53) at −1.00 eV. Within 1.5 eV of the Fermi level it is lowest (0.13) at +1.10 eV."]}, "run_times": {"this_property": ["Our DFT code, r²SCAN single point with density of states, 2 runs (5 atoms, 9×9×9 k-mesh, 16×16×16 k-mesh for the density of states): 43 to 44 s each on 4 vCPUs (AMD EPYC).", "Of these, the runs added for the analysis of the shells (methods run: r²SCAN) used 2.9 vCPU-minutes.", "Of these, the runs added for the analysis of the Fermi level (methods run: r²SCAN) used 2.9 vCPU-minutes.", "A calculation may also rest on runs that weren't added for it."]}}